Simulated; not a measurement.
{"formula": "RbInP2S7", "space_group": "C2", "property": "electric field gradients and quadrupole couplings", "method": {"name": "r²SCAN+rVV10", "program": "dft", "known_error": "In our tests on 74 crystals, 83 quadrupole couplings of various elements lay typically 10% from the measured ones, and within 25% four times in five, though small ones can be far off."}, "notes": ["The gradients are for atoms at rest. Vzz is the tensor's principal value of largest size. A coupling is the size of eQVzz/h, for the isotope's tabulated quadrupole moment Q (Stone, IAEA, INDC(NDS)-0833, 2021). A site's number counts its element's sites in the structure's order.", "Spin–orbit coupling is left out, which can move the gradients at and beside In. In our tests it moved some heavy elements' by next to nothing, and Bi's in Bi₂Se₃ by over half.", "The remaining notes are on the crystal's structure and ground state.", "The gap in r²SCAN+rVV10 is typically 20 to 30% too narrow, by our tests."], "structure": {"cell": {"a": 8.785, "b": 9.953, "c": 6.374, "beta": 97.76}, "sites": [["Rb", "2a", 0, 0, 0], ["In", "2b", 0, 0.6007, 0.5], ["P", "4c", 0.197, 0.2599, 0.5889], ["S", "2b", 0, 0.1336, 0.5], ["S", "4c", 0.1394, 0.4218, 0.753], ["S", "4c", 0.1717, 0.6395, 0.2026], ["S", "4c", 0.1994, 0.7884, 0.6704]], "relaxed_in": "r²SCAN+rVV10", "starting_structure": "a guess, made by putting other elements into another crystal's structure, and relaxing or resizing it with learned potentials"}, "values": {"sites": {"Rb": {"Vzz_1e21_V_per_m2": 3.29, "asymmetry": 0.58, "isotope": "87Rb", "quadrupole_coupling_size_MHz": 10.6, "highest_NQR_line_MHz": 5.59}, "In": {"Vzz_1e21_V_per_m2": -2.51, "asymmetry": 0.43, "Vzz_axis": "at 63° to its shortest bond (to S)", "isotope": "115In", "quadrupole_coupling_size_MHz": 46.8, "highest_NQR_line_MHz": 7.69}, "P": {"Vzz_1e21_V_per_m2": 3.32, "asymmetry": 0.22}, "S1": {"Vzz_1e21_V_per_m2": -20.6, "asymmetry": 0.61, "isotope": "33S", "quadrupole_coupling_size_MHz": 34.6, "highest_NQR_line_MHz": 18.4}, "S2": {"Vzz_1e21_V_per_m2": 18.0, "asymmetry": 0.55, "isotope": "33S", "quadrupole_coupling_size_MHz": 30.1, "highest_NQR_line_MHz": 15.8}, "S3": {"Vzz_1e21_V_per_m2": 17.8, "asymmetry": 0.49, "isotope": "33S", "quadrupole_coupling_size_MHz": 29.8, "highest_NQR_line_MHz": 15.5}, "S4": {"Vzz_1e21_V_per_m2": 18.5, "asymmetry": 0.48, "isotope": "33S", "quadrupole_coupling_size_MHz": 31.0, "highest_NQR_line_MHz": 16.1}}}, "ground_state": {"method": "r²SCAN+rVV10", "program": "dft", "energy_above_hull_meV_per_atom": 0, "magnetic_order": "none"}, "notes_on_the_results": {"notes": ["By Löwdin's projections, In's p orbital along the axis of Vzz holds 0.52 electrons, and the two across it 0.52 each on average. These counts move charge from anions to cations, so they compare only between sites with like neighbours, and to about 0.03 electron. In our tests an imbalance of under 0.2 electron followed the gradient poorly."]}, "run_times": {"this_property": ["r²SCAN+rVV10 single point with electric field gradients (11 atoms, 150 k-points): 12 s on 16 vCPUs (Intel Xeon).", "r²SCAN+rVV10 single point (11 atoms, 150 k-points): 13 s on 16 vCPUs (Intel Xeon).", "Together these used 6.7 vCPU-minutes."]}}